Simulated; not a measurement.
{"subject": "Diffusion of one Ge adatom on bare α-Al₂O₃(0001)", "series": ["Adatoms on bare α-Al₂O₃(0001), in which the adatom changes", "Ge adatoms on bare faces of compounds and semiconductors, in which the substrate changes"], "substrate": "The cell has Al₅₆O₈₄ and one adatom, in 12.58 × 12.58 Å at 120°, and is 22.3 Å high. The slab was cut from the bulk crystal, with 4 Al–O₃–Al layers, of which the lowest is held. Its back is bare. Its lattice constants are r²SCAN+rVV10's. The clean slab was relaxed in each semilocal method, also from one random shake, which found nothing lower by over 0.02 eV.", "method": {"r²SCAN+rVV10": "Plane-wave PAW in the DFT code, with a cutoff of 570 eV (the middle of a smooth one), 2 × 2 k-points centred on Γ, Gaussian smearing of 0.01 eV extrapolated to zero, and a dipole correction. Spin is collinear, with a free moment. Each site and saddle is converged to 0.03 eV/Å on DFT's own forces, and each saddle's DFT curvature along its path is negative or nearly zero, unless a doubt says otherwise. Forces had an SCF tolerance of 1e-6 eV an atom, which is looser than the default. Each energy had the default, and the program's search for lower electronic states.", "rev-vdW-DF2": "Converged in the same way in the same cell, with a cutoff of 510 eV. Its points began at r²SCAN+rVV10's, and it had no search of its own for other sites or paths.", "PBEsol": "Converged in the same way in the same cell, with a cutoff of 510 eV. Its points began at r²SCAN+rVV10's, and it had no search of its own for other sites or paths.", "HSE06+D3(BJ)": "Single points on r²SCAN+rVV10's structures, at 510 eV, with the search for lower electronic states. D3 has its published weights, under which its coefficients can jump along a path, so the barriers are HSE06's without it. Only each route's highest saddle was repeated.", "search": "The learned potential PET-MAD-S v1.6.0 and then PET-OMat-S v1.0.0, corrected to this case's 64 r²SCAN+rVV10 points, proposed the structures. From 11 unlike places it found 2 sites and traced 4 paths between sites. Exchange with the surface's atoms isn't covered. Every energy here is DFT's, but which sites a saddle joins, and the stability of each point in other directions, rest on that corrected potential. One more round let routes stop at minima beneath the surface that lie above the lowest site, and gave no clearly lower route on the corrected potential.", "left_out": "The energies have no zero-point or thermal part, and no spin–orbit coupling. The cell is neutral, and the surface has no defects but those named."}, "known_errors": ["Against 87 measured barriers on flat faces, mostly of metals, r²SCAN+rVV10's median error is 26% (0.08 eV), more often too high than too low, which misses our mark of 20%. Between cases that share an adatom or a substrate and differ by over 0.1 eV, it has the right order in 169 of 186 pairs, with a mean error of 47% of the mean difference. The measurements have errors too, and those of different laboratories sometimes differ severalfold. Only 9 of them aren't on metals (Ge(001), Si(001), TiO2(110), graphene), and there the median error is 31% (0.09 eV), or 26% in PBEsol.", "Against 26 measured adsorption energies of metal atoms, nearly all on metals, r²SCAN+rVV10's median error is 26% (0.53 eV; always guessing the measured median gives 15%), and it binds too strongly in 21. That misses our mark of 10%.", "A harder search from other starts, begun on another potential, was made for 19 random cases of this sort (4 slower ones, on the less symmetric faces above all, had not ended, and may do worse). It changed 1 of 18 barriers by over 0.03 eV (+0.12 eV), and 3 more had a value in only one of the searches. Rearranged structures are only met by chance, and it met one over 0.1 eV below the usual search's lowest in 4 of those cases. In one its lowest site was 0.1 eV (3%) lower.", "Thicker or wider slabs of this sort weren't tried with an adatom."], "meanings": "An adsorption energy is from the clean slab and the free atom, and is negative where the atom binds. A barrier for hopping is the highest saddle on the lowest route that was found from the adatom's lowest site to a copy of it, less that site's energy. A structure counts as rearranged, and not as a site, if an atom of the slab has left its place, or if the adatom lies over 2 Å below where it would touch the slab from above (by covalent radii).", "energies_eV": {"barrier for hopping, in the easiest direction": {"r²SCAN+rVV10": 0.423, "rev-vdW-DF2": 0.361, "PBEsol": 0.379, "HSE06": 0.383}, "adsorption energy": {"r²SCAN+rVV10": -1.993, "rev-vdW-DF2": -2.093, "PBEsol": -2.148, "HSE06+D3(BJ)": -1.995}}, "agreement_between_methods": ["The barrier for hopping spans 0.062 eV among these 4 methods, or 16% of their mean size.", "The adsorption energy spans 0.155 eV among these 4 methods, or 8% of their mean size.", "They agree on the sign of each energy that more than one of them gives."], "rates_per_second": {"about": "At 25, 100, 250 and 400 °C, for crossing one copy of that saddle from the site that its barrier counts from, by transition-state theory with no tunnelling or recrossing. Every method takes r²SCAN+rVV10's prefactors, which treat the adatom alone, on a held slab, as a quantum harmonic oscillator. The prefactors haven't been checked against measurements, and an error of 0.1 eV in a barrier changes a rate 49-fold at 25 °C and 5.6-fold at 400 °C.", "hopping, in the easiest direction": {"prefactor": "2.1e12, 2.1e12, 2.1e12, 2.1e12 (from vibrations of 1.9, 3.5 and 6.9 THz at the site, and 3.9 and 5.7 THz across the saddle)", "r²SCAN+rVV10": "1.5e5, 4.1e6, 1.8e8, 1.4e9", "rev-vdW-DF2": "1.7e6, 2.8e7, 7.0e8, 4.2e9", "PBEsol": "8.4e5, 1.6e7, 4.7e8, 3.1e9", "HSE06": "7.2e5, 1.4e7, 4.3e8, 2.9e9", "fastest_over_slowest": "11, 6.9, 4, 2.9"}}, "routes_in_r²SCAN+rVV10": {"barrier for hopping, in the easiest direction": "Routes of this height span the whole plane. On the corrected potential one of them has 3 moves, of 1.2, 0.8 and 2.8 Å, and advances by (-4.5, 1.6) Å."}, "sites_and_saddles_in_r²SCAN+rVV10": {"lowest site": {"nearest_neighbours_A": "1 O at 1.93, 1 Al at 2.56, 1 O at 2.82, 1 Al at 2.90", "height_over_the_clean_slab's_outermost_atom_A": 1.69, "most_displaced_atom_of_the_slab": "Al, by 0.44 Å", "adatom's_Bader_charge_e": 0.11, "adatom's_Hirshfeld_moment_muB": 0.0, "highest_filled_and_lowest_empty_level_at_the_sampled_k_points_from_the_vacuum_eV": {"r²SCAN+rVV10": [-4.76, -3.24], "HSE06+D3(BJ)": [-5.05, -2.81]}, "atoms_around_the_adatom_A": "Ge 0.00 0.00 0.00; O -0.40 0.37 -1.85; Al -2.02 0.94 -1.25; O 1.21 -1.67 -1.92; Al 2.46 -0.61 -1.41; O -1.32 -2.04 -1.81; O 2.23 1.02 -1.88; Al 0.75 1.47 -2.78; Al -0.16 -1.16 -3.10; O 0.33 2.95 -1.82; O -3.25 -0.11 -1.84; O -2.24 2.54 -1.82; O 0.99 0.01 -4.02"}, "saddle of the hop": {"energy_over_the_lowest_site_eV": 0.423, "nearest_neighbours_A": "1 O at 2.11, 1 O at 2.39, 1 Al at 2.50, 1 Al at 2.98", "height_over_the_clean_slab's_outermost_atom_A": 1.75, "most_displaced_atom_of_the_slab": "Al, by 0.44 Å", "adatom's_Bader_charge_e": 0.08, "adatom's_Hirshfeld_moment_muB": 0.0, "highest_filled_and_lowest_empty_level_at_the_sampled_k_points_from_the_vacuum_eV": {"r²SCAN+rVV10": [-4.25, -2.75], "HSE06+D3(BJ)": [-4.53, -2.37]}, "adatom's_rough_share_of_the_motion_along_the_path": 0.69, "atoms_around_the_adatom_A": "Ge 0.00 0.00 0.00; O 0.34 1.09 -1.77; O -0.35 -1.43 -1.89; Al -1.95 -0.83 -1.32; Al 0.76 -0.40 -2.85; O 2.27 -0.80 -1.93; O -2.22 0.74 -2.01; Al 1.67 2.19 -1.60; Al -1.09 1.68 -3.10; O -1.25 3.15 -1.89; Al 2.58 -2.45 -1.77; O 3.23 1.62 -1.89; O -0.61 0.12 -4.07; O -3.18 -1.91 -1.89; O 1.27 -3.50 -1.90"}, "other site 1": {"energy_over_the_lowest_site_eV": 0.045, "nearest_neighbours_A": "1 O at 2.01, 1 O at 2.33, 1 Al at 2.46", "height_over_the_clean_slab's_outermost_atom_A": 1.63, "most_displaced_atom_of_the_slab": "Al, by 0.49 Å", "adatom's_Bader_charge_e": 0.13, "adatom's_Hirshfeld_moment_muB": 0.0, "highest_filled_and_lowest_empty_level_at_the_sampled_k_points_from_the_vacuum_eV": {"r²SCAN+rVV10": [-4.24, -2.57]}, "atoms_around_the_adatom_A": "Ge 0.00 0.00 0.00; O 0.74 -0.52 -1.80; O -0.84 1.42 -1.64; Al 2.08 0.60 -1.16; O -1.83 -0.95 -1.88; Al -0.67 -0.03 -3.05; O 1.79 2.15 -1.85; Al -1.57 -2.58 -1.51; Al 1.14 -2.08 -2.66; O 0.00 -3.16 -1.77; Al -2.45 2.07 -1.71; Al 0.27 2.57 -2.63; O 3.56 -0.05 -1.77; O 2.63 -2.49 -1.75; O 0.49 1.14 -3.94"}}, "clean_surface": {"band_edges_on_a_Γ_centred_3x3_mesh_from_the_vacuum_eV": {"r²SCAN+rVV10": [-6.64, -1.28], "HSE06+D3(BJ)": [-7.36, -1.19]}, "the_same_at_the_k_points_of_the_adatom's_runs,_which_can_miss_the_edges": {"r²SCAN+rVV10": [-6.65, -1.28], "HSE06+D3(BJ)": [-7.36, -1.19]}}, "free_atom": {"moment_muB": {"r²SCAN+rVV10": 2.0, "rev-vdW-DF2": 2.0, "PBEsol": 2.0, "HSE06+D3(BJ)": 2.0}}, "run_times": ["r²SCAN+rVV10 relaxation of a clean slab (140 atoms): 122 s on 16 vCPUs (AMD EPYC).", "search for sites and paths on the learned potential PET-MAD-S v1.6.0 (141 atoms): 857 s on 16 vCPUs (AMD EPYC).", "r²SCAN+rVV10 single points that steer the search in the DFT code, 12 runs (141 atoms): 222 to 1,558 s each on 16 vCPUs (AMD EPYC, AMD EPYC 9755, Intel Xeon, Intel Xeon 6975P-C).", "search for sites and paths on the learned potential PET-OMat-S v1.0.0, corrected to the DFT points so far, 5 runs (141 atoms): 123 to 21,334 s each on 16 vCPUs (AMD EPYC, Intel Xeon).", "r²SCAN+rVV10 single points that steer the search in the DFT code, 4 runs (141 atoms): 22 to 36 s each on one H100.", "r²SCAN+rVV10 points that settle a minimum, and its search for lower states, in the DFT code, 2 runs (141 atoms): 52 to 71 s each on one H100.", "r²SCAN+rVV10 points that settle a saddle, and its search for lower states, in the DFT code, 3 runs (141 atoms): 65 to 283 s each on one H100.", "r²SCAN+rVV10 single point of a clean slab, with the search for lower states, in the DFT code (140 atoms): 86 s on 16 vCPUs (AMD EPYC).", "r²SCAN+rVV10 states of a free atom in the DFT code (1 atoms): 449 s on 8 vCPUs (Intel Xeon).", "r²SCAN+rVV10 single point of a clean slab, for its band edges, in the DFT code (140 atoms): 7 s on one H200.", "r²SCAN+rVV10 single points for the adatom's vibrations in the DFT code, 2 runs (141 atoms): 18 s each on one H100.", "rev-vdW-DF2 relaxation of a clean slab, 2 runs (140 atoms): 38 to 156 s each on 16 vCPUs (AMD EPYC).", "rev-vdW-DF2 single point of a clean slab, with the search for lower states, in the DFT code (140 atoms): 111 s on 16 vCPUs (AMD EPYC).", "rev-vdW-DF2 states of a free atom in the DFT code (1 atoms): 90 s on 8 vCPUs (AMD EPYC).", "rev-vdW-DF2 points that settle a minimum, and its search for lower states, in the DFT code, 2 runs (141 atoms): 39 to 62 s each on one H100.", "rev-vdW-DF2 points that settle a saddle, and its search for lower states, in the DFT code (141 atoms): 53 s on one H100.", "PBEsol relaxation of a clean slab, 2 runs (140 atoms): 20 to 128 s each on 16 vCPUs (AMD EPYC).", "PBEsol single point of a clean slab, with the search for lower states, in the DFT code (140 atoms): 84 s on 16 vCPUs (AMD EPYC).", "PBEsol states of a free atom in the DFT code (1 atoms): 46 s on 8 vCPUs (AMD EPYC).", "PBEsol points that settle a minimum, and its search for lower states, in the DFT code, 2 runs (141 atoms): 42 to 74 s each on one H100.", "PBEsol points that settle a saddle, and its search for lower states, in the DFT code (141 atoms): 38 s on one H100.", "HSE06+D3(BJ) single point of a clean slab, with the search for lower states, in the DFT code (140 atoms): 36 s on one H200.", "HSE06+D3(BJ) states of a free atom in the DFT code (1 atoms): 131 s on 8 vCPUs (Intel Xeon).", "HSE06+D3(BJ) single point of a clean slab, for its band edges, in the DFT code (140 atoms): 9 s on one H200.", "HSE06+D3(BJ) single points, with the search for lower states, in the DFT code (141 atoms): 59 s on one H100."]}